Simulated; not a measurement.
{"formula": "ScTc2O8Cl", "space_group": "P-3m1", "property": "spin–orbit splittings at the band edges", "method": {"name": "r²SCAN with spin–orbit coupling", "program": "dft", "known_error": "In our tests on 11 semiconductors with no atom heavier than tellurium, r²SCAN's split-off energies were typically 5% under the measured ones (in Carrier and Wei, arXiv:cond-mat/0403409), while its gaps are usually too narrow, and its spin splittings have had only one test against measurement (Sakano et al., arXiv:1205.3005)."}, "notes": ["The bands, and so the gap, were made self-consistent with spin–orbit coupling, with no atom moved.", "The crystal has an inversion, which with time reversal keeps every level twofold, so no band's spins are split.", "The remaining notes are on the crystal's structure and ground state.", "The gap in r²SCAN is typically 20 to 30% too narrow, by our tests."], "structure": {"cell": {"a": 6.462, "c": 5.312}, "sites": [["Sc", "1a", 0, 0, 0], ["Tc", "2d", "1/3", "2/3", 0.2421], ["O", "2d", "1/3", "2/3", 0.5598], ["O", "6i", 0.1884, 0.8116, 0.1361], ["Cl", "1b", 0, 0, 0.5]], "relaxed_in": "r²SCAN", "starting_structure": "a calculated one from the Alexandria database"}, "values": {"r²SCAN_gap_without_the_coupling_eV": 2.03, "r²SCAN_gap_with_the_coupling_eV": 1.99, "valence_top_at": "K", "conduction_bottom_at": "Γ", "valence_spin_splitting_meV": 0, "valence_spin_splitting_coefficient_α_eV_Å": 0, "conduction_spin_splitting_meV": 0, "conduction_spin_splitting_coefficient_α_eV_Å": 0}, "ground_state": {"method": "r²SCAN", "program": "dft", "energy_above_hull_meV_per_atom": 9, "magnetic_order": "none"}, "notes_on_the_results": {"notes": ["Without the coupling, neither edge is a threefold level that lies clear of the other bands, so no split-off energy is given."]}, "run_times": {"this_property": ["r²SCAN+SOC single point with band energies (12 atoms, 60 k-points, with a search for the band edges over many further k-points): 9 s on 16 vCPUs (Intel Xeon)."]}}